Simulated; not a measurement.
{"formula": "Co9Si4B2", "space_group": "I-42m", "property": "magnetic moments under pressure", "method": {"name": "r²SCAN, from cells of slightly less and more volume with the shape and atoms relaxed, at 0 K", "program": "dft", "known_error": "In our tests of r²SCAN on three strongly magnetic metals, the net moment's fall with pressure was within 12% of the measured one in two of them, but three times too small in YFe₂, and in 29 crystals whose d ln m/d ln V was 1 or more, another meta-GGA found no magnetic order in half, and typically differed by a factor of two in the rest."}, "notes": ["The remaining notes are on the crystal's structure and ground state.", "r²SCAN can give a metal moments that are too large, or that the real one lacks, and can choose the wrong order."], "values": {"log_moment_slope_with_log_volume": 1.31, "hydrostatic_bulk_modulus_GPa": 238}, "structure": {"cell": {"a": 8.479, "c": 4.151}, "sites": [["Co", "2a", 0, 0, 0], ["Co", "16j", 0.0774, 0.2947, 0.2437], ["Si", "8i", 0.1553, 0.1553, 0.7068], ["B", "4c", 0, 0.5, 0]], "relaxed_in": "r²SCAN", "starting_structure": "a calculated one, made by putting other elements into a structure from the Materials Project or the Crystallography Open Database and relaxing it with the learned potential PET-OMat"}, "ground_state": {"method": "r²SCAN", "program": "dft", "energy_above_hull_meV_per_atom": 0, "magnetic_order": "ferromagnetic"}, "notes_on_the_results": {"notes": ["With 2% less and more volume (steps of 0.02 in ln V), and the shape and atoms relaxed, in the same magnetic order, the pressure changes by +5.00 and −4.53 GPa, which is a bulk modulus of 238 GPa. Each 1% of volume changes a by 0.32% and c by 0.36%.", "The integral of the spin density's size, which is 0.55 μB per atom, changes by −2.61% when squeezed and by +2.65% when stretched, so d ln m/d ln V is 1.31. The net moment changes by −0.132 and +0.134 μB per formula unit."]}, "run_times": {"this_property": ["r²SCAN relaxation in a fixed cell, 5 runs (15 atoms, 648 k-points, spin-polarised): from 31 s (1 step) to 66 s (4 steps) on 16 vCPUs (AMD EPYC), summing to 4.2 min."]}}